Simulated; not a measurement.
{"formula": "Mg4RhPdGe2", "space_group": "P-6m2", "property": "electric field gradients and quadrupole couplings", "method": {"name": "r²SCAN", "program": "our DFT code", "known_error": "In our tests on 74 crystals, 83 quadrupole couplings of various elements lay typically 10% from the measured ones, and within 25% four times in five, though small ones can be far off."}, "notes": ["The gradients are for atoms at rest. Vzz is the tensor's principal value of largest size. A coupling is the size of eQVzz/h, for the isotope's tabulated quadrupole moment Q (Stone, IAEA, INDC(NDS)-0833, 2021). A site's number counts its element's sites in the structure's order.", "The gradient at Pd is what is left of large parts that cancel. In our repeats of gradients over 0.3 × 10²¹ V/m² that passed our other checks, our DFT code's and VASP's sizes differed by over a quarter at 3 of 36 sites of Pd and 12 of 55 of Pt."], "caution": "Some of these results are doubtful; see the notes after them.", "values": {"sites": {"Mg1": {"Vzz_1e21_V_per_m2": -0.61, "asymmetry": 0.0, "Vzz_axis": "along c (along its bonds to Mg and Rh)", "isotope": "25Mg", "quadrupole_coupling_size_MHz": 2.93, "highest_NQR_line_MHz": 0.88}, "Mg2": {"Vzz_1e21_V_per_m2": 0.45, "asymmetry": 0.0, "Vzz_axis": "along c (along its bonds to Mg and Pd)", "isotope": "25Mg", "quadrupole_coupling_size_MHz": 2.16, "highest_NQR_line_MHz": 0.649}, "Rh": {"Vzz_1e21_V_per_m2": 2.97, "asymmetry": 0.0}, "Pd": {"Vzz_1e21_V_per_m2": 5.21, "asymmetry": 0.0, "isotope": "105Pd", "quadrupole_coupling_size_MHz": 83.1, "highest_NQR_line_MHz": 24.9}, "Ge1": {"Vzz_1e21_V_per_m2": 18.9, "asymmetry": 0.0, "isotope": "73Ge", "quadrupole_coupling_size_MHz": 89.7, "highest_NQR_line_MHz": 15.0}, "Ge2": {"Vzz_1e21_V_per_m2": 13.5, "asymmetry": 0.0, "isotope": "73Ge", "quadrupole_coupling_size_MHz": 63.9, "highest_NQR_line_MHz": 10.7}}}, "structure": {"cell": {"a": 4.323, "c": 8.66}, "sites": [["Mg", "2g", 0, 0, 0.3313], ["Mg", "2h", "1/3", "2/3", 0.1622], ["Rh", "1a", 0, 0, 0], ["Pd", "1d", "1/3", "2/3", 0.5], ["Ge", "1e", "2/3", "1/3", 0], ["Ge", "1f", "2/3", "1/3", 0.5]], "relaxed_in": "r²SCAN", "starting_structure": "a calculated one from the Open Quantum Materials Database"}, "ground_state": {"method": "r²SCAN", "program": "our DFT code", "energy_above_hull_meV_per_atom": 46, "magnetic_order": "none"}, "notes_on_the_results": {"notes": ["At Rh, Pd, Ge1 and Ge2, a coarser mesh of k-points may change the gradient by up to a quarter, or by 0.04 × 10²¹ V/m² where it is small."]}, "run_times": {"this_property": ["Our DFT code, r²SCAN single point with electric field gradients (8 atoms, 3,610 k-points): 16 s on 16 vCPUs (AMD EPYC).", "Our DFT code, r²SCAN single point with electric field gradients (8 atoms, 1,800 k-points): 33 s on 4 vCPUs (AMD EPYC).", "Together these used 6.5 vCPU-minutes."]}}